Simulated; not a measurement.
{"formula": "RhF3", "space_group": "R-3c", "property": "dielectric response", "method": {"name": "r²SCAN perturbation theory, at 0 K", "program": "dft"}, "notes": ["In our tests on crystals that have gaps under 1.5 eV and no Pb or Bi, the electronic permittivity was up to 40% off.", "The indices and the reflectance, at normal incidence, hold well below the gap and above the vibrations, and the polarisability is by Clausius and Mossotti's relation. A single permittivity is a mean over directions, and the single index and the reflectance follow from the mean electronic permittivity. The principal indices are listed lowest first, and the birefringence is their spread.", "Tensors have x along a and y in the plane of a and b, and a Born tensor is that of the atom at its site's listed position, with a row for each direction of the field.", "The listed frequencies are harmonic, at Γ and transverse, with each degenerate set given once. Stability away from Γ wasn't calculated.", "The remaining notes are on the crystal's structure and ground state.", "In our tests on compounds of Rh, Ir, Pd, Pt or Au with oxygen or a halogen, the gap in r²SCAN was typically 30 to 50% narrower than HSE06's, which may itself be too wide."], "caution": "Some of these results are doubtful; see the notes after them.", "values": {"static_permittivity": 6.71, "electronic_permittivity": 5.42, "ionic_permittivity": 1.28, "refractive_index": 2.33, "principal_refractive_indices": [2.287, 2.287, 2.409], "birefringence": 0.122, "reflectance_below_the_gap": 0.159, "electronic_polarisability_Å3_per_formula_unit": 6.66, "static_permittivity_tensor": [[6.41, 0, 0], [0, 6.41, 0], [0, 0, 7.3]], "electronic_permittivity_tensor": [[5.23, 0, 0], [0, 5.23, 0], [0, 0, 5.8]], "born_charges_e": [{"site": "Rh", "mean": 2.82, "tensor": [[2.7, -0.77, 0], [0.77, 2.7, 0], [0, 0, 3.06]]}, {"site": "F", "mean": -0.94, "tensor": [[-0.31, 0, 0], [0, -1.49, -0.99], [0, -0.97, -1.02]]}], "infrared_active_frequencies_cm-1": [218, 234, 253, 463, 543, 553], "permittivity_that_each_adds": [0.01, 0.02, 0.0, 0.02, 0.48, 0.76], "other_optical_frequencies_cm-1": [180, 246, 273, 329, 357, 449, 551, 565], "highest_polar_longitudinal_frequency_cm-1": 610}, "structure": {"cell": {"a": 4.884, "c": 13.603}, "sites": [["Rh", "6b", 0, 0, 0], ["F", "18e", 0.3344, 0, 0.25]], "relaxed_in": "r²SCAN", "starting_structure": "a measured one from the Crystallography Open Database"}, "ground_state": {"method": "r²SCAN", "program": "dft", "energy_above_hull_meV_per_atom": 0, "magnetic_order": "none"}, "notes_on_the_results": {"notes": ["The k-mesh may be coarse for the vibrations. It wasn't refined further, since a small error in their forces would change the static permittivity by under 4%.", "Of the 1.28 that the ions add to the mean permittivity, 0.76 comes from the vibration at 553 cm⁻¹ (kinetic energy 76% F and 24% Rh) and 0.48 from that at 543 cm⁻¹ (81% F and 19% Rh). The polar vibrations' mean frequency, weighted by what each adds and taken over inverse squares, is 549 cm⁻¹. That leaves out those under 543 cm⁻¹, which together add only 0.05.", "The lowest optical vibration's kinetic energy is 100% F, and the highest one's 100% F.", "The structure's symmetry forbids piezoelectricity."], "on_the_method": {"known_error": "In our tests against measurements, in r²SCAN, electronic permittivities over 5, in transition metals' compounds, were typically 16% too high (12 crystals), and static ones under 20 in those compounds were 13% off (10, mostly measured at room temperature)."}}, "run_times": {"this_property": ["r²SCAN DFPT Γ-point phonons, permittivity and Born charges with their ground state (8 atoms, 196 k-points, 196-point k-mesh for the density and further k-points of its own for the field's response): 19 s on 16 vCPUs (AMD EPYC)."]}}